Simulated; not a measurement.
{"formula": "V6CrSn", "space_group": "Pm-3", "property": "orbital make-up of the electronic states", "method": {"name": "r²SCAN, with Löwdin's projections of the states", "program": "our DFT code", "known_error": "In our tests on 61 crystals, our DFT code and VASP agreed within 0.05 eV on a centre and 1 point on a share nine times in ten, but another choice of orbitals often changes a share by 10 to 60% of itself, and typically moves a centre by 0.1 eV, or by 0.3 for an early metal's d and 0.7 for a metal's p."}, "notes": ["Our DFT code projects the states on free atoms' orbitals, made orthogonal by Löwdin's method, and our own script averages over energy, so counts and shares are approximate.", "A shell's centre is the mean energy of the middle 80% of its filled states, over all its element's atoms, and its marks are the means around their 10% and 90% points. Its count includes its share of the bonds, so a formally empty shell has one too.", "Energies are from the Fermi level, and states are counted down to −17 eV. A shell may have gaps between its marks, so its centre is a mean and needn't be a level. Weight in a distant band can pull a mark far out, and the centre too.", "Densities of states are of both spins, and are converged to about 5%, except beside narrow peaks and in dips. Those at the Fermi level are averaged over about 0.1 eV, so beside a steep edge they take in its tail.", "The rest of the states lies in shells that aren't named, such as most elements' outer s, or in no orbital, as between the atoms. Most metals' empty p shells aren't projected on, so their neighbours' counts and shares take in part of that weight.", "These states are calculated without spin–orbit coupling, which would split Sn 5p.", "The remaining notes are on the crystal's structure and ground state.", "r²SCAN puts the magnetic metals Cr, Fe and Co too low in energy beside many of their compounds, so one that has been made can seem unstable, most of all where that element is among its competing phases.", "r²SCAN can give a metal moments that are too large, or that the real one lacks, and can choose the wrong order."], "structure": {"cell": {"a": 4.835}, "sites": [["V", "6f", 0.2358, 0, 0.5], ["Cr", "1a", 0, 0, 0], ["Sn", "1b", 0.5, 0.5, 0.5]], "relaxed_in": "r²SCAN", "starting_structure": "a guess, made by putting other elements into a known structure and scaling its cell"}, "values": {"filled_shells": {"V 3d": {"electrons_per_atom": 4.0, "centre_eV": -1.56, "lower_mark_eV": -3.3, "upper_mark_eV": -0.4}, "Cr 3d": {"electrons_per_atom": 5.0, "centre_eV": -1.99, "lower_mark_eV": -3.1, "upper_mark_eV": -0.7}, "Sn 5s": {"electrons_per_atom": 1.3, "centre_eV": -8.82, "lower_mark_eV": -9.5, "upper_mark_eV": -5.1}, "Sn 5p": {"electrons_per_atom": 3.2, "centre_eV": -3.69, "lower_mark_eV": -5.4, "upper_mark_eV": -1.5}}, "states_at_the_fermi_level_per_eV_per_atom": 0.47, "mean_states_per_eV_per_atom_in_ranges_from_the_fermi_level": {"−1.5 to 0 eV": 1.31, "−0.3 to 0 eV": 0.58, "0 to 0.3 eV": 0.73, "0 to 1.5 eV": 0.97}, "shares_at_the_fermi_level_percent": {"V 3d": 82, "Cr 3d": 7, "Sn 5p": 2, "the rest": 9}, "states_at_the_fermi_level_per_eV_per_atom_of_its_element": {"V 3d": 0.52, "Cr 3d": 0.28, "Sn 5s": 0.009, "Sn 5p": 0.062}}, "ground_state": {"method": "r²SCAN", "program": "our DFT code", "energy_above_hull_meV_per_atom": 54, "magnetic_order": "ferrimagnetic"}, "notes_on_the_results": {"notes": ["Within 1.5 eV of the Fermi level the density of states, per eV and atom and averaged over about 0.1 eV, is highest (1.68) at −0.55 eV. It stays above half of that from −2.48 to −0.23 eV, which reaches beyond those 1.5 eV. Within 1.5 eV of the Fermi level it is lowest (0.43) at −0.05 eV."]}, "run_times": {"this_property": ["Our DFT code, r²SCAN single point with density of states (8 atoms, 8×8×8 k-mesh, 14×14×14 k-mesh for the density of states, spin-polarised): 24 s on 16 vCPUs (AMD EPYC)."]}}